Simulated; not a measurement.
{"step": "Al(Me-amd)(CH3)* → Al(CH3)* + Me-amd*", "abbreviations": {"Me-amd": "N,N'-dimethylacetamidinate, C4H9N2"}, "face": "Co(0001)", "about": "Part of a network of reactions for the thermal atomic layer deposition of Co on itself. The slab was cut from the crystal at rev-vdW-DF2's lattice (a = 2.478, c = 4.003 Å), and is 6.0 Å thick, with its lowest 50% of atoms held. It's a magnet in rev-vdW-DF2, with up to 1.7 μB on an atom, and the learned potentials that proposed its structures take no spin. In rev-vdW-DF2's tests of this slab with Cl, CO and an adatom, a finer k-mesh than the energies' moved an energy of adsorption by up to 0.02 eV (1.2%), a wider cell (where the site was the same) by 0.01 eV (0.7%), and more held layers by 0.02 eV (0.9%), where the percentages are of those energies' mean size. r²SCAN+rVV10 makes the clean slab a stronger magnet than rev-vdW-DF2 does (1.80 μB an atom against 1.67), and can stand apart on it: counted from CH₄ and H₂, it puts a C atom 0.67 eV higher, against at most 0.13 on the pure metals without spin.", "method": "Plane-wave PAW DFT in our DFT code. rev-vdW-DF2 made the structures and vibrations, from starts that learned potentials proposed, and r²SCAN+rVV10, optB88-vdW and RPBE are single points on those structures. optB88-vdW is close kin to rev-vdW-DF2, so their agreement shows little, and RPBE has no dispersion, so it binds large fragments too weakly. A star marks what is adsorbed. Each fragment is alone in its cell on a clean face, where a film that grows is crowded and rough. Energies are electronic, with no zero-point energy unless they say so. The slab is Co64, with its lowest 32 atoms held, in a cell of 0.85 nm² by 25 Å, with a dipole correction. Its k-mesh is 2×2 shifted for structures and 3×3 shifted for energies, which are extrapolated from a Gaussian smearing of 0.2 eV. Each energy had a search for lower electronic states. rev-vdW-DF2's also tested for a magnet, and the other methods have spin only where it found one. Wavenumbers are with the slab held still, so by the reduced mass the stretch of a bond to one of its atoms is too low, by up to about half where that atom is much the lighter. Reactants and products are each at their lowest found, and apart, from runs that aren't among those timed here. Atoms count as bonded within 1.22 times the sum of their covalent radii plus 0.1 Å, and hollows of different stacking aren't told apart.", "search": "The learned potential PET-MAD began 32 scans, and refined the lowest, which it also tried at 24 other places. Another learned potential climbed from 32 copies of the lowest tops. DFT tried 3 of the lowest paths, and a lower one may exist. Moves between sites and conformers are taken to be faster than the step. One calculator jumped between all these structures, which is the likely cause of any warning on its trajectory's energy.", "known_errors": ["Against 15 barriers of small molecules on Ru, Rh, Ir and NiAl, derived from measurements (three are those of functionals that match molecular beams, one of them RPBE), the mean absolute error was 0.41 eV (46% of the mean size) in rev-vdW-DF2, 0.50 (55%) in r²SCAN+rVV10, 0.35 (39%) in optB88-vdW and 0.16 (18%) in RPBE. On average rev-vdW-DF2 put the 7 from the gas 0.56 eV (77%) too low, the 5 splittings on the surface 0.29 eV (31%) too low and the 3 recombinations 0.28 eV (22%) too high. In rev-vdW-DF2, 29 differences between them of over 0.2 eV (0.87 on average) were 58% off, and 86% had the right sign. So rev-vdW-DF2 missed our pass mark (0.2 eV and 25%, with differences under 50% off and 85% right in sign). RPBE met it. Trends between faces are barely tested. No measured case had a halogen, a precursor or a large ligand, or was on Mo or a silicide.", "In all 26 whole reactions that were checked against tabulated enthalpies (of metal halides, carbonyls and RuO₄), all four methods put the way from the gaseous precursor to the film too far uphill, by a mean 1.6 to 1.9 eV a molecule (47% to 57% of the mean size). Their spread doesn't show this error, and how it's shared among the steps is unknown.", "A random 162 steps were searched again on PET-MAD alone, about three times as hard and from another seed. In rev-vdW-DF2 its top was over 0.1 eV lower (about 14% of a typical barrier) in 24, and that much higher in 11. Only 10 of the lower ones were converged saddles that lead to the products, and those were at most 0.5 eV lower.", "As a test of the program alone, VASP made r²SCAN+rVV10 single points on the same structures for 1099 steps of smaller fragments without spin. Its barriers differed from our DFT code's by a mean 0.004 eV (0.6% of their mean size), and by at most 0.03."], "outcome": "The top is a saddle that was converged on DFT's forces, with a negative curvature along its mode. DFT relaxations from its two sides gave the structures before and after it. Those could stop at 0.05 eV/Å, so either may be a shelf and no true minimum.", "top_above_the_reactants_eV": {"rev-vdW-DF2": 0.33, "r²SCAN+rVV10": 0.49, "optB88-vdW": 0.37, "RPBE": 0.41, "range": "0.16 eV, 40% of their mean size (0.16 eV without RPBE)"}, "reaction_energy_eV": {"rev-vdW-DF2": 0.18, "r²SCAN+rVV10": 0.18, "optB88-vdW": 0.28, "RPBE": 0.19, "range": "0.10 eV, 48% of their mean size (0.10 eV without RPBE)", "signs": "agree"}, "rates": {"about": "By transition-state theory, at kT/h over the highest in free energy of the top and the two sides, with no tunnelling, diffusion or count of equivalent paths. Where two fragments meet, a constant is per site, and is to be multiplied by both coverages. The adsorbate's atoms vibrate harmonically on a rigid slab, with imaginary modes and those under 50 cm⁻¹ raised to that, which understates the entropy of what is loosely bound.", "°C": [200, 300, 400], "forward": {"rev-vdW-DF2_zero_point_change_to_the_top_eV": 0.0, "rev-vdW-DF2_prefactor_over_the_top_at_300_°C_per_s": "1.0e+12", "log10_rate_constant_per_s": {"rev-vdW-DF2": [8.6, 9.2, 9.6], "r²SCAN+rVV10": [6.9, 7.8, 8.4], "optB88-vdW": [8.1, 8.8, 9.3], "RPBE": [7.7, 8.5, 9.0], "range": [1.7, 1.4, 1.2], "range_without_RPBE": [1.7, 1.4, 1.2]}}, "backward": {"rev-vdW-DF2_zero_point_change_to_the_top_eV": 0.0, "rev-vdW-DF2_prefactor_over_the_top_at_300_°C_per_s": "5.9e+11", "log10_rate_constant_per_s": {"rev-vdW-DF2": [10.2, 10.5, 10.7], "r²SCAN+rVV10": [8.5, 9.0, 9.4], "optB88-vdW": [10.8, 10.9, 11.1], "RPBE": [9.4, 9.8, 10.1], "range": [2.3, 1.9, 1.7], "range_without_RPBE": [2.3, 1.9, 1.7]}}}, "in_rev-vdW-DF2": {"apart": {"Al(Me-amd)(CH3)*": "Al to 3 Co; N to 1 Co (×2)", "Al(CH3)*": "Al to 3 Co", "Me-amd*": "N to 2 Co; N to 1 Co"}, "along_the_path": {"before": {"eV_against_the_top_on_the_structures_mesh": -0.22, "parting_Al1–N16_Å": 2.03, "bonded": "Al to 3 Co; N to 1 Co (×2)"}, "top": {"eV_against_the_top_on_the_structures_mesh": 0.0, "parting_Al1–N16_Å": 2.96, "bonded": "Al to 3 Co; N to 1 Co (×2)"}, "after": {"eV_against_the_top_on_the_structures_mesh": -0.01, "parting_Al1–N16_Å": 3.26, "bonded": "Al to 3 Co; N to 1 Co (×2)"}}, "at_the_top": {"bonds_to_the_slab_Å": {"Al1–Co(s)": [2.36, 2.39, 2.52], "N10–Co(s)": [1.95], "N16–Co(s)": [1.97]}, "own_bonds_Å": {"Al1–C2": 1.97, "C6–N10": 1.46, "N10–C11": 1.34, "C11–C12": 1.51, "C11–N16": 1.35, "N16–C17": 1.47}, "bader_charge_e": 0.49, "bader_charges_e": {"Al1": 1.69, "C2": -0.71, "C6": 0.32, "N10": -1.1, "C11": 0.99, "C12": 0.01, "N16": -1.12, "C17": 0.31}, "work_function_eV": {"clean": 5.21, "with_it": 3.71}, "d_band_centre_of_the_bonded_atoms_when_clean_eV": -1.39, "moment_of_the_cell_μB": {"clean": 106.89, "with_it": 105.57}, "largest_move_of_a_slab_atom_Å": 0.19, "wavenumbers_cm-1": "48i 51 63 83 96 105 117 123 129 133 196 201 219 231 240 251 281 366 435 523 547 608 617 624 637 804 948 1001 1019 1066 1077 1095 1121 1128 1153 1345 1353 1367 1393 1396 1401 1406 1422 1425 1427 1436 1459 1467 2873 2878 2923 2929 2936 2946 2954 2964 3004 3013 3017 3059", "structure_Å": "Al1 0.00 0.00 1.90; C2 -0.03 0.09 3.87; H3 -1.00 0.52 4.19; H4 0.07 -0.90 4.33; H5 0.77 0.75 4.24; C6 4.28 1.83 2.84; H7 5.37 1.70 2.98; H8 3.80 1.98 3.82; H9 4.13 2.77 2.27; N10 3.67 0.73 2.08; C11 3.36 -0.39 2.74; C12 3.84 -0.61 4.16; H13 4.16 -1.65 4.29; H14 4.70 0.03 4.39; H15 3.05 -0.40 4.89; N16 2.63 -1.33 2.13; C17 2.31 -2.55 2.88; H18 3.15 -3.27 2.88; H19 2.02 -2.33 3.92; H20 1.45 -3.05 2.39; Co(s) -0.23 -1.32 -0.04; Co(s) -1.42 0.88 0.01; Co(s) 1.05 0.92 -0.04; Co(s) 3.53 0.90 0.14; Co(s) 2.26 -1.28 0.19"}}, "run_times": ["a search for a fragment's poses with the learned potential PET-MAD (84 atoms): 718 s on 16 vCPUs (AMD EPYC).", "a search for a step's saddles with the learned potential PET-MAD (84 atoms): 1,825 s on 16 vCPUs (AMD EPYC).", "rev-vdW-DF2 search for a saddle and its ends in our DFT code, with the learned potential PET-MAD choosing the steps, 2 runs (84 atoms): 764 to 804 s each on 16 vCPUs (AMD EPYC, Intel Xeon).", "rev-vdW-DF2 relaxation of a slab in our DFT code (64 atoms): 82 s on 16 vCPUs (Intel Xeon).", "rev-vdW-DF2 single point on a slab in our DFT code, with a search for lower electronic states, 3 runs (64 to 84 atoms): 125 to 431 s each on 16 vCPUs (AMD EPYC, Intel Xeon).", "r²SCAN+rVV10 single point on a slab in our DFT code, with a search for lower electronic states, 2 runs (64 to 84 atoms): 301 to 452 s each on 16 vCPUs (AMD EPYC).", "optB88-vdW single point on a slab in our DFT code, with a search for lower electronic states, 2 runs (64 to 84 atoms): 136 to 533 s each on 16 vCPUs (AMD EPYC, Intel Xeon).", "RPBE single point on a slab in our DFT code, with a search for lower electronic states, 2 runs (64 to 84 atoms): 103 to 295 s each on 16 vCPUs (AMD EPYC, Intel Xeon).", "searches for saddles and their ends with a learned potential, and not DFT (84 atoms): 10 s on one shared H100.", "rev-vdW-DF2 force constants of an adsorbate by finite differences in our DFT code, 4 runs (84 atoms): 617 to 2,086 s each on 16 vCPUs (AMD EPYC, Intel Xeon)."]}